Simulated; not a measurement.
{"formula": "La6AgTe8", "space_group": "R-3", "property": "electric field gradients and quadrupole couplings", "method": {"name": "r²SCAN+rVV10", "program": "dft", "known_error": "In our tests on 74 crystals, none a known magnet or with a U, 83 quadrupole couplings lay typically 10% from the measured ones, but small ones can be far off, and in four salts with nearly degenerate d orbitals Fe's Mössbauer splittings were mostly 1.6 to 3 times too large."}, "notes": ["The gradients are for atoms at rest. Vzz is the tensor's principal value of largest size. A coupling is the size of eQVzz/h, for the isotope's tabulated quadrupole moment Q (Stone, IAEA, INDC(NDS)-0833, 2021). A site's number counts its element's sites in the structure's order.", "Spin–orbit coupling is left out, which can move the gradients at and beside Te. In our tests it moved some heavy elements' by next to nothing, and Bi's in Bi₂Se₃ by over half.", "The gradients are those of the magnetic state, whose order, uneven filling of the orbitals or slight distortion can give a site a gradient or an asymmetry that the structure's symmetry forbids. Where it makes a site's atoms differ, the largest is given. An NQR line leaves out the hyperfine field of that order, which would split it."], "caution": "Some of these results are doubtful; see the notes after them.", "values": {"sites": {"Ag": {"Vzz_1e21_V_per_m2": 0.02}, "La": {"Vzz_1e21_V_per_m2": -3.91, "asymmetry": 0.54, "Vzz_axis": "at 43° to its shortest bond (to Te)", "isotope": "139La", "quadrupole_coupling_size_MHz": 19.5, "highest_NQR_line_MHz": 4.05}, "Te1": {"Vzz_1e21_V_per_m2": -0.61, "asymmetry": 0.0}, "Te2": {"Vzz_1e21_V_per_m2": 11.2, "asymmetry": 0.54}}}, "structure": {"cell": {"a": 9.496, "c": 19.273}, "sites": [["Ag", "3a", 0, 0, 0], ["La", "18f", 0.004, 0.3816, 0.9229], ["Te", "6c", 0, 0, 0.3328], ["Te", "18f", 0.0062, 0.2726, 0.0905]], "relaxed_in": "r²SCAN+rVV10", "starting_structure": "a calculated one from the Alexandria database"}, "ground_state": {"method": "r²SCAN+rVV10", "program": "dft", "energy_above_hull_meV_per_atom": 119, "magnetic_order": "ferromagnetic", "kind_of_order_is_decided_in_this_method": false}, "notes_on_the_results": {"notes": ["At Ag, Te1 and Te2, a coarser mesh of k-points may change the gradient by up to a quarter, or by 0.04 × 10²¹ V/m² where it is small.", "At Ag the asymmetry comes out as 0.00. Only Vzz is given as a value, and it shows only that the gradient is near zero, since in a metal so small a one may be mostly the k-mesh's noise.", "The remaining notes are on the crystal's structure and ground state.", "The magnetic order is undecided, since the lowest states are too close to rank with confidence. DFT often gives a metal weak moments that the real one lacks, so this one's may not be real."]}, "run_times": {"this_property": ["r²SCAN+rVV10 single point with electric field gradients, 2 runs (15 atoms, spin-polarised): 43 s (6×6×6 k-mesh) and 4.1 min (448 k-points) on 16 vCPUs."]}}